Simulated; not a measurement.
{"material": "amorphous SiO₂/largely crystalline HfO₂ with an oxide layer of 50% Ag and 50% Y, at 10.9×10¹⁴ cations/cm²", "family": "thinner and thicker dipole layers between amorphous silica and largely crystalline hafnia", "design": {"dopant": "Ag", "codopant": "Y", "share": 50, "cations": 12}, "added_cations_1e14_per_cm2": {"Ag": 5.44, "Y": 5.44}, "method": "Learned potentials made this structure. NEP89 quenched the two films, and PET-MAD relaxed them, and then, with every mass set to 25 u, melted the middle of the stack at 5000 K, held it at 3200 K for 4.5 ps, cooled it to 1400 K in 9 ps and then to 100 K, and relaxed it. r²SCAN at 500 eV (PAW, Γ point, dipole correction) then relaxed it for up to 12 steps, towards 0.12 eV/Å. Atoms tagged 0 stayed where the potentials put them, and those tagged 2 moved as one body. The undoped stacks' and crystalline oxides' values were calculated beforehand in the DFT code, with the same PAW files. A threshold shift is the vacuum step of a blank, which is the same stack with a layer of HfO₂, less this stack's. The blank's layer has as many cations as this one. What HSE06 adds to the blank is taken from a blank with eight. No cell was tested for whether bonds still join the silica to the hafnia.", "check_against_measurements": "At this dose the method failed its check. With La, Al and Y, mean shifts from the blank were 0.37 V off, where predicting no shift gives 0.29, though the three came out in the measured order. From the stack with no layer, which wasn't the check's zero, they were 0.20 V off. The measured values were interpolated or scaled from other doses, and the other elements and quantities are unchecked at this one. No measured shift was compared for Ag. Measured with Y alone, in other stacks: −0.14 V for 0.1 nm of its oxide, and −0.22 V for 0.7 nm (Zheng et al., IEEE Transactions on Electron Devices, 2022).", "limits": "There is no silicon channel, gate metal or fixed charge, and the layer was put at the interface by hand. The potentials have no explicit long-range electrostatics. PET-MAD's energies favour large dipoles more than r²SCAN's do, so it probably exaggerates differences between layers. The slab's free faces can set its gap. The melt's height is fixed by an assumed volume for each oxide, which the added thickness mostly repeats.", "note": "This is one small glass. Its step scatters from glass to glass by 0.6 to 1.2 V, depending on the layer, so only the mean of many is a prediction. A state's shares are as the DFT code divides it among the atoms, and another division would give other shares.", "zero_of_the_shifts": "The blank only adds HfO₂ to HfO₂, which should shift nothing, yet its vacuum step lies 0.41 ± 0.05 V from that of the stack with no layer, for an unknown cause. So the zero of these shifts is unsure by about that much, and those from the blank were mostly more negative than the measured ones.", "threshold_shift_of_all_cells_V": {"mean": -1.019, "standard_error": 0.088, "cells": 117, "mean_from_the_stack_with_no_layer": -0.579}, "r2SCAN": {"vacuum_step_hafnia_less_silica_eV": -0.124, "slab_gap_eV": 1.514, "highest_filled_state_shares": {"Si": 0.0, "O": 0.95, "Hf": 0.04, "Ag": 0.0, "Y": 0.0}, "lowest_empty_state_shares": {"Si": 0.0, "O": 0.34, "Hf": 0.04, "Ag": 0.6, "Y": 0.01}, "threshold_shift_V": -1.481, "largest_force_left_eV_per_angstrom": 0.103, "dopants": {"Ag": {"effective_coordination_number": 2.76, "oxygen_bond_angstrom": 2.279, "share_of_its_oxygens_on_Si": 0.47, "share_of_its_oxygens_on_Hf": 0.71}, "Y": {"effective_coordination_number": 4.85, "oxygen_bond_angstrom": 2.269, "share_of_its_oxygens_on_Si": 0.41, "share_of_its_oxygens_on_Hf": 0.63}}, "Si_O_Si_bridges": 42, "oxygens_on_one_Si": 12, "O_O_bonds": 0}, "structure_from_the_learned_potentials": {"cell_angstrom": [10.5, 10.5, 30.0], "elements": "Si Si Si O Si O Si O O O O Si Si Si Si O O Si O Si Si O O Si O Si O O Si O O Si O Si O Si Si O Si Si Si O O O O O O O O Si O O O O Si O O O O O O O O O O O O O O O O O O Hf Hf O O O O O O O O O Hf O O O O O O O O Hf O O O Hf O Hf O O Hf O Hf Hf Hf O O O Hf O O Hf Hf O O Hf O O Hf Hf O O O Hf Hf O O Hf Hf O Hf O O O O Hf Hf O O Hf O O O Ag Ag O Y O O Y Ag Ag O Ag Y O O O Y Ag O O O Y O Y", "tags": "101111000111011101011101101001101000010001110000010101001001000001010111211112112111222122212111221211221122222222112222112121111211212112121221111111111111111111111111", "positions_angstrom": [[2.948, 7.333, 11.111], [4.583, 10.281, 6.194], [5.602, 6.09, 11.17], [0.837, 0.333, 11.355], [0.023, 6.962, 11.989], [8.345, 4.077, 10.156], [7.96, 3.932, 8.58], [3.571, 0.845, 5.436], [2.392, 4.998, 7.699], [0.647, 1.575, 13.498], [5.96, 6.842, 9.767], [4.307, 5.214, 15.293], [2.43, 1.911, 5.953], [0.764, 0.834, 15.028], [5.114, 2.901, 10.599], [2.797, 0.692, 9.799], [4.439, 0.126, 7.797], [10.333, 1.44, 12.097], [9.932, 1.533, 7.453], [9.242, 4.093, 11.534], [7.558, 0.877, 11.228], [4.35, 6.967, 11.812], [4.771, 2.489, 8.975], [1.698, 10.076, 10.188], [5.328, 4.52, 10.793], [3.667, 1.329, 8.599], [3.085, 6.356, 9.815], [2.744, 3.464, 5.525], [8.448, 7.494, 6.751], [9.969, 7.583, 13.34], [2.638, 8.837, 10.625], [3.612, 7.319, 6.482], [1.676, 7.008, 12.097], [7.721, 10.218, 6.013], [0.664, 5.128, 5.833], [2.115, 6.365, 8.53], [6.062, 6.389, 8.22], [8.404, 3.959, 12.879], [2.249, 4.91, 6.074], [8.604, 1.15, 8.306], [9.87, 1.815, 5.849], [3.863, 2.555, 11.569], [0.665, 9.436, 9.102], [9.883, 7.961, 10.808], [9.361, 3.34, 5.512], [0.924, 1.578, 5.384], [7.606, 2.42, 8.121], [9.434, 7.773, 8.029], [8.337, 8.736, 5.711], [10.389, 8.004, 9.257], [4.711, 6.505, 7.36], [0.523, 7.722, 16.314], [7.852, 10.403, 7.626], [8.788, 1.034, 12.323], [9.651, 4.77, 6.255], [9.295, 4.494, 7.828], [0.7, 6.605, 9.208], [6.132, 10.405, 5.668], [3.072, 6.178, 5.425], [10.118, 5.465, 11.614], [4.128, 8.732, 5.895], [7.008, 7.414, 7.445], [8.808, 6.131, 5.921], [6.715, 4.896, 8.21], [2.352, 7.602, 7.491], [6.68, 10.162, 11.803], [8.712, 0.802, 5.27], [6.5, 2.107, 10.972], [2.51, 1.845, 7.581], [8.559, 0.766, 9.884], [6.732, 6.243, 12.302], [10.357, 2.877, 11.352], [8.721, 1.504, 24.657], [5.76, 6.91, 20.201], [0.844, 10.225, 20.533], [7.693, 6.967, 19.77], [8.015, 9.709, 14.814], [8.691, 3.255, 22.703], [7.116, 3.011, 20.025], [10.134, 8.478, 21.093], [1.036, 8.49, 24.73], [8.685, 1.362, 18.333], [3.109, 4.005, 20.196], [3.522, 9.499, 13.204], [4.845, 4.993, 23.187], [8.724, 8.497, 24.666], [8.688, 10.244, 22.711], [0.26, 4.934, 21.012], [5.965, 3.246, 22.89], [3.475, 1.497, 24.669], [8.694, 6.755, 22.701], [4.609, 8.781, 15.506], [0.721, 6.749, 22.901], [5.113, 3.228, 20.235], [4.867, 6.019, 18.578], [5.622, 8.558, 18.775], [3.476, 8.488, 24.657], [7.435, 6.746, 24.283], [2.134, 1.201, 20.176], [10.101, 5.001, 23.188], [4.942, 1.395, 20.946], [3.389, 4.273, 16.281], [7.429, 3.25, 24.283], [3.442, 6.726, 22.709], [1.562, 8.015, 18.009], [8.23, 1.383, 20.213], [10.101, 8.496, 23.2], [3.435, 10.25, 22.712], [3.436, 3.237, 22.703], [3.474, 4.984, 24.663], [10.102, 1.498, 23.195], [1.034, 1.499, 24.725], [1.032, 4.998, 24.721], [7.432, 10.248, 24.291], [9.428, 8.278, 15.179], [3.182, 9.207, 17.983], [0.713, 3.248, 22.904], [2.186, 10.244, 24.3], [6.286, 8.494, 24.715], [0.714, 10.246, 22.917], [1.375, 3.142, 20.347], [0.972, 6.843, 20.714], [6.28, 4.997, 24.712], [3.361, 5.981, 14.218], [8.722, 5.005, 24.654], [3.105, 4.812, 18.245], [8.831, 8.551, 19.216], [2.895, 6.863, 16.855], [0.214, 9.648, 18.768], [2.184, 6.74, 24.294], [4.664, 7.799, 17.228], [4.894, 8.398, 21.157], [4.844, 1.498, 23.193], [6.408, 1.081, 16.345], [6.282, 1.503, 24.716], [4.621, 3.197, 18.283], [7.81, 10.002, 20.067], [4.852, 8.492, 23.19], [8.211, 0.403, 16.559], [5.96, 10.247, 22.906], [8.556, 8.994, 17.242], [2.185, 3.244, 24.292], [5.967, 6.742, 22.892], [5.356, 5.083, 21.068], [1.251, 3.728, 18.485], [6.846, 4.935, 17.567], [9.394, 3.347, 17.606], [9.957, 1.281, 15.876], [4.527, 2.213, 16.02], [2.139, 8.718, 20.482], [5.462, 6.19, 15.945], [3.013, 1.036, 13.055], [3.298, 4.359, 12.723], [8.526, 4.822, 19.848], [4.827, 1.283, 14.086], [7.709, 8.252, 11.931], [5.768, 9.921, 14.027], [8.402, 6.569, 15.32], [5.308, 4.037, 14.671], [10.359, 7.057, 19.01], [7.204, 5.186, 14.147], [9.378, 5.956, 17.21], [10.136, 1.554, 20.951], [0.722, 9.723, 14.761], [2.302, 1.318, 15.322], [4.1, 9.969, 19.981], [2.266, 6.43, 19.264], [2.622, 8.139, 14.625]]}, "structure_after_r2SCAN": {"cell_angstrom": [10.5, 10.5, 30.0], "elements": "Si Si Si O Si O Si O O O O Si Si Si Si O O Si O Si Si O O Si O Si O O Si O O Si O Si O Si Si O Si Si Si O O O O O O O O Si O O O O Si O O O O O O O O O O O O O O O O O O Hf Hf O O O O O O O O O Hf O O O O O O O O Hf O O O Hf O Hf O O Hf O Hf Hf Hf O O O Hf O O Hf Hf O O Hf O O Hf Hf O O O Hf Hf O O Hf Hf O Hf O O O O Hf Hf O O Hf O O O Ag Ag O Y O O Y Ag Ag O Ag Y O O O Y Ag O O O Y O Y", "tags": "101111000111011101011101101001101000010001110000010101001001000001010111211112112111222122212111221211221122222222112222112121111211212112121221111111111111111111111111", "positions_angstrom": [[2.993, 7.312, 11.139], [4.583, 10.281, 6.194], [5.65, 6.032, 11.181], [0.83, 0.222, 11.307], [0.082, 6.834, 11.943], [8.381, 4.033, 10.147], [7.96, 3.932, 8.58], [3.571, 0.845, 5.436], [2.392, 4.998, 7.699], [0.753, 1.458, 13.44], [5.971, 6.809, 9.778], [4.617, 4.976, 15.237], [2.43, 1.911, 5.953], [0.904, 0.555, 14.871], [5.154, 2.851, 10.592], [2.805, 0.654, 9.784], [4.439, 0.126, 7.797], [10.398, 1.365, 12.06], [9.932, 1.533, 7.453], [9.384, 4.018, 11.446], [7.612, 0.848, 11.226], [4.384, 6.881, 11.817], [4.771, 2.489, 8.975], [1.726, 10.016, 10.157], [5.362, 4.469, 10.796], [3.667, 1.329, 8.599], [3.072, 6.365, 9.821], [2.744, 3.464, 5.525], [8.448, 7.494, 6.751], [9.852, 7.203, 13.303], [2.691, 8.823, 10.66], [3.612, 7.319, 6.482], [1.725, 6.992, 12.145], [7.721, 10.218, 6.013], [0.664, 5.128, 5.833], [2.115, 6.365, 8.53], [6.062, 6.389, 8.22], [8.621, 3.929, 12.836], [2.249, 4.91, 6.074], [8.604, 1.15, 8.306], [9.87, 1.815, 5.849], [3.908, 2.447, 11.54], [0.725, 9.365, 9.056], [9.956, 7.907, 10.819], [9.361, 3.34, 5.512], [0.924, 1.578, 5.384], [7.606, 2.42, 8.121], [9.434, 7.773, 8.029], [8.337, 8.736, 5.711], [10.407, 7.963, 9.247], [4.711, 6.505, 7.36], [0.972, 7.574, 16.156], [7.852, 10.403, 7.626], [8.839, 1.026, 12.322], [9.651, 4.77, 6.255], [9.295, 4.494, 7.828], [0.678, 6.55, 9.156], [6.132, 10.405, 5.668], [3.072, 6.178, 5.425], [10.32, 5.348, 11.42], [4.128, 8.732, 5.895], [7.008, 7.414, 7.445], [8.808, 6.131, 5.921], [6.715, 4.896, 8.21], [2.352, 7.602, 7.491], [6.766, 10.106, 11.784], [8.712, 0.802, 5.27], [6.541, 2.062, 10.958], [2.51, 1.845, 7.581], [8.598, 0.747, 9.876], [6.798, 6.172, 12.297], [10.452, 2.77, 11.26], [8.992, 1.117, 24.535], [6.118, 6.547, 20.131], [1.109, 9.868, 20.454], [8.05, 6.554, 19.625], [8.25, 9.342, 14.719], [8.961, 2.868, 22.581], [7.435, 2.752, 19.865], [10.396, 8.113, 20.962], [1.307, 8.103, 24.609], [8.782, 1.147, 18.123], [3.474, 3.664, 20.084], [3.736, 9.305, 13.196], [5.116, 4.606, 23.065], [8.995, 8.11, 24.545], [8.959, 9.857, 22.589], [0.574, 4.554, 20.901], [6.236, 2.859, 22.769], [3.746, 1.11, 24.547], [8.964, 6.368, 22.579], [4.89, 8.501, 15.446], [0.991, 6.362, 22.78], [5.436, 2.881, 20.138], [5.153, 5.741, 18.534], [6.061, 8.226, 18.677], [3.747, 8.101, 24.535], [7.705, 6.359, 24.161], [2.444, 0.844, 20.154], [10.372, 4.614, 23.066], [5.3, 1.029, 20.814], [3.686, 4.011, 16.195], [7.7, 2.863, 24.161], [3.712, 6.339, 22.587], [1.891, 7.701, 17.942], [8.526, 1.094, 20.058], [10.372, 8.109, 23.078], [3.706, 9.862, 22.59], [3.707, 2.85, 22.581], [3.745, 4.597, 24.541], [10.372, 1.111, 23.073], [1.305, 1.112, 24.603], [1.302, 4.612, 24.599], [7.703, 9.861, 24.169], [9.712, 7.954, 15.208], [3.525, 8.885, 17.952], [0.984, 2.861, 22.783], [2.456, 9.857, 24.178], [6.556, 8.107, 24.593], [0.985, 9.859, 22.795], [1.772, 2.783, 20.386], [1.237, 6.496, 20.615], [6.551, 4.61, 24.59], [3.657, 5.763, 14.194], [8.992, 4.618, 24.532], [3.448, 4.565, 18.164], [9.114, 8.207, 19.101], [3.228, 6.523, 16.844], [0.494, 9.341, 18.675], [2.455, 6.353, 24.172], [4.997, 7.53, 17.177], [5.169, 7.999, 21.035], [5.115, 1.111, 23.071], [6.548, 0.647, 16.04], [6.553, 1.116, 24.594], [5.044, 2.935, 18.147], [8.155, 9.711, 19.928], [5.123, 8.105, 23.068], [8.383, 0.058, 16.383], [6.231, 9.86, 22.784], [8.882, 8.713, 17.126], [2.456, 2.857, 24.17], [6.237, 6.356, 22.77], [5.7, 4.715, 20.958], [1.652, 3.371, 18.458], [6.956, 4.39, 17.655], [10.402, 2.507, 17.77], [10.128, 0.97, 15.786], [4.749, 1.985, 15.866], [2.391, 8.349, 20.361], [5.769, 5.944, 15.904], [3.142, 0.805, 12.944], [3.39, 4.19, 12.731], [8.897, 4.431, 19.942], [4.935, 1.153, 13.941], [7.779, 8.197, 11.962], [5.944, 9.798, 14.019], [8.792, 6.167, 15.53], [5.639, 3.828, 14.613], [10.666, 6.733, 18.854], [7.455, 5.136, 14.12], [9.675, 5.347, 17.324], [10.417, 1.19, 20.815], [0.823, 9.474, 14.494], [2.436, 1.005, 15.215], [4.38, 9.623, 19.964], [2.535, 6.069, 19.198], [2.892, 7.902, 14.589]]}, "run_times": ["melt and quench of 2 cells with the learned potential PET-MAD, 64 runs (168 atoms): 2,908 to 5,626 s each on 4 vCPUs (AMD EPYC, Intel Xeon).", "r²SCAN relaxation, 120 runs (168 atoms): 112 to 866 s each on 16 vCPUs (AMD EPYC, Intel Xeon).", "HSE06 single point, 4 runs (168 atoms): 666 to 1,757 s each on 16 vCPUs (AMD EPYC, Intel Xeon)."]}